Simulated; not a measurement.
{"series": "Mo(CH2CHCHCH2)(CH2CHCCH2)* → Mo(CH2CHCHCH2)* + CH2CHCCH2* on Mo(110)", "what_changes": "the layer that covers the face", "about": "These values are gathered from the members' own records, and the series may have further members that aren't given here. A pair of members is compared in the methods that have both. The methods disagree on it if two put it in opposite orders, each by more than any stated margin, and it's otherwise too close to tell if one is within that margin. Signs are counted likewise. A percentage is null where the mean size is within the margin. Agreement between methods doesn't show that they're right.", "quantities": [{"quantity": "the top above the reactants, in eV", "methods_and_checks": ["Plane-wave PAW DFT. rev-vdW-DF2 made the structures and vibrations, from starts that learned potentials proposed, and r²SCAN+rVV10, optB88-vdW and RPBE are single points on those structures. optB88-vdW is close kin to rev-vdW-DF2, so their agreement shows little. RPBE has no dispersion, so it binds large fragments too weakly, to the slab and to each other. A star marks what is adsorbed. Energies are electronic, with no zero-point energy unless they say so. PET-MAD ran with D3 dispersion. A covered cell keeps its whole layer, and no barrier to getting through that is counted. Against 15 barriers of small molecules on Ru, Rh, Ir and NiAl, derived from measurements (three are those of functionals that match molecular beams, one of them RPBE), the mean absolute error was 0.41 eV (46% of the mean size) in rev-vdW-DF2, 0.50 (55%) in r²SCAN+rVV10, 0.35 (39%) in optB88-vdW and 0.16 (18%) in RPBE. On average rev-vdW-DF2 put the 7 from the gas 0.56 eV (77%) too low, the 5 splittings on the surface 0.29 eV (31%) too low and the 3 recombinations 0.28 eV (22%) too high. In rev-vdW-DF2, 29 differences between them of over 0.2 eV (0.87 on average) were 58% off, and 86% had the right sign. So rev-vdW-DF2 missed our pass mark (0.2 eV and 25%, with differences under 50% off and 85% right in sign). RPBE met it. Trends between faces are barely tested. No measured case had a halogen, a precursor or a large ligand, or was on Mo or a silicide. That check is of clean faces. Among spectators only two values were checked, water's binding among O on Ru and CO's barrier to burning among O on Rh (with 0.44 of a layer, against the measured 0.5), and the mean absolute error was 0.18 eV (20% of the mean size) in rev-vdW-DF2, 0.33 (37%) in r²SCAN+rVV10, 0.18 (21%) in optB88-vdW and 0.27 (30%) in RPBE. These are too few for a pass."], "members": [{"member": "none", "rev-vdW-DF2": 0.72, "r²SCAN+rVV10": 0.86, "optB88-vdW": 0.63, "RPBE": 0.67}, {"member": "O*, 9 in the cell, or 8.0 a nm²", "note": "Its own record lists doubts. ", "rev-vdW-DF2": 1.25, "r²SCAN+rVV10": 1.36, "optB88-vdW": 1.05, "RPBE": 1.04}], "agreement": {"margin": 0.05, "all methods but RPBE": {"on_each_member's_sign": {"agree": 2, "disagree": 0}, "on_each_pair's_order": {"agree": 1, "disagree": 0}}, "all methods": {"on_each_member's_sign": {"agree": 2, "disagree": 0}, "on_each_pair's_order": {"agree": 1, "disagree": 0}}, "r²SCAN+rVV10 against rev-vdW-DF2": {"on_each_member's_sign": {"agree": 2, "disagree": 0}, "on_each_pair's_order": {"agree": 1, "disagree": 0}, "mean_difference": 0.125, "mean_absolute_difference_as_percent_of_the_mean_size": 12.7, "mean_absolute_difference_in_changes_between_members_as_percent_of_their_mean_size": 5.7}, "optB88-vdW against rev-vdW-DF2": {"on_each_member's_sign": {"agree": 2, "disagree": 0}, "on_each_pair's_order": {"agree": 1, "disagree": 0}, "mean_difference": -0.145, "mean_absolute_difference_as_percent_of_the_mean_size": 14.7, "mean_absolute_difference_in_changes_between_members_as_percent_of_their_mean_size": 20.8}, "RPBE against rev-vdW-DF2": {"on_each_member's_sign": {"agree": 2, "disagree": 0}, "on_each_pair's_order": {"agree": 1, "disagree": 0}, "mean_difference": -0.13, "mean_absolute_difference_as_percent_of_the_mean_size": 13.2, "mean_absolute_difference_in_changes_between_members_as_percent_of_their_mean_size": 30.2}}}]}